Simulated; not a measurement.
{"material": "amorphous SiO₂/largely crystalline HfO₂ with an oxide layer of 50% Dy and 50% Hg", "family": "dipole layers between amorphous silica and largely crystalline hafnia", "design": {"dopant": "Hg", "codopant": "Dy", "share": 50}, "added_cations_1e14_per_cm2": {"Dy": 3.63, "Hg": 3.63}, "method": "Learned potentials made this structure. NEP89 quenched the two films, and PET-MAD relaxed them, and then, with every mass set to 25 u, melted the middle of the stack at 5000 K, held it at 3200 K for 4.5 ps, cooled it to 1400 K in 9 ps and then to 100 K, and relaxed it. r²SCAN in our DFT code at 500 eV (PAW, Γ point, dipole correction) then relaxed it for up to 12 steps, towards 0.12 eV/Å. Atoms tagged 0 stayed where the potentials put them, and those tagged 2 moved as one body. The undoped stacks' and crystalline oxides' values were calculated beforehand in our DFT code, with the same PAW files. A threshold shift is the vacuum step of a blank, which is the same stack with a layer of HfO₂, less this stack's. The learned potential is poor for open 4f shells, so it melted Y in place of Dy, and only the DFT relaxation tells the two apart. There Dy is trivalent, with its 4f electrons held in the core, so their levels are left out of the gap.", "check_against_measurements": "This method missed its check: for six elements, differences between mean shifts were 0.32 V off, where 0.25 was allowed and predicting no change gives 0.44. That supports a large change's direction, and not its size. The other quantities are unchecked. Measured with Dy alone, in other stacks: about −0.25 V from a 1 nm cap, of which an unknown share reached the interface (Van Elshocht et al., Journal of Vacuum Science and Technology B 27, 209, 2009). No measured shift was compared for Hg.", "limits": "There is no silicon channel, gate metal or fixed charge, and the layer was put at the interface by hand. The potentials have no explicit long-range electrostatics. PET-MAD's energies favour large dipoles more than r²SCAN's do, so it probably exaggerates differences between layers. The slab's free faces can set its gap. The melt's height is fixed by an assumed volume for each oxide, which the added thickness mostly repeats.", "note": "This is one small glass. Its step scatters from glass to glass by 0.6 to 1.2 V, depending on the layer, so only the mean of many is a prediction. A state's shares are as our DFT code divides it among the atoms, and another division would give other shares.", "caution": "Some of these results are doubtful; see the notes after them.", "zero_of_the_shifts": "The blank only adds HfO₂ to HfO₂, which should shift nothing, yet its vacuum step lies 0.26 ± 0.05 V from that of the stack with no layer, for an unknown cause. So the zero of these shifts is unsure by about that much, and those from the blank were mostly more negative than the measured ones.", "left_out_of_the_mean_because": "the gap was under 0.2 eV", "r2SCAN": {"vacuum_step_hafnia_less_silica_eV": -1.113, "slab_gap_eV": 0.018, "highest_filled_state_shares": {"O": 0.94, "Si": 0.0, "Hf": 0.05, "Hg": 0.01, "Dy": 0.0}, "lowest_empty_state_shares": {"O": 0.59, "Si": 0.03, "Hf": 0.01, "Hg": 0.37, "Dy": 0.0}, "threshold_shift_V": -0.562, "largest_force_left_eV_per_angstrom": 0.099, "dopants": {"Dy": {"effective_coordination_number": 5.38, "oxygen_bond_angstrom": 2.247, "share_of_its_oxygens_on_Si": 0.4, "share_of_its_oxygens_on_Hf": 0.75}, "Hg": {"effective_coordination_number": 2.75, "oxygen_bond_angstrom": 2.173, "share_of_its_oxygens_on_Si": 0.6, "share_of_its_oxygens_on_Hf": 0.6}}, "Si_O_Si_bridges": 39, "oxygens_on_one_Si": 18, "O_O_bonds": 0}, "structure_from_the_learned_potentials": {"cell_angstrom": [10.5, 10.5, 29.0], "elements": "O O O Si O O O Si Si Si O O O O Si O O O O O O O O O O Si Si O O O Si Si O Si O O Si O O O Si Si Si O Si O O Si O O O O O O O O Si O Si O O Si Si O Si O Si Si O Si O O O Hf O O Hf O O Hf O O O Hf O O Hf Hf Hf O O Hf Hf O O O Hf Hf O O O O O O O Hf O Hf Hf Hf O O O O O O O Hf O O Hf O O Hf O Hf O O O Hf Hf O Hf O O O O O O O O Hf Hf O O Hg Dy Dy O O O O O O Dy Dy O Hg O O Hg Hg", "tags": "100111011010110110000010100110101110001000001010011100100010110000110111221221111112122221112211212222122111121212221111221121111111212112222121111111111111111111", "positions_angstrom": [[9.809, 9.834, 12.015], [8.244, 7.063, 5.032], [1.873, 1.411, 6.851], [8.304, 0.284, 16.748], [9.167, 5.988, 15.096], [2.79, 5.835, 9.622], [1.326, 9.439, 7.12], [8.664, 0.385, 11.639], [9.757, 2.449, 9.576], [7.905, 9.722, 8.327], [6.731, 9.751, 9.389], [9.821, 8.393, 6.31], [1.812, 8.013, 13.532], [10.11, 3.834, 12.943], [4.308, 3.884, 6.24], [0.452, 1.343, 13.189], [7.392, 5.39, 11.726], [9.495, 9.501, 8.657], [7.973, 9.884, 5.117], [5.726, 4.216, 5.517], [7.394, 2.097, 5.384], [3.8, 10.243, 7.346], [2.165, 3.16, 12.62], [7.485, 3.846, 7.434], [7.657, 6.097, 9.17], [7.238, 3.66, 5.821], [0.405, 1.994, 6.601], [0.395, 2.58, 10.72], [7.505, 9.973, 17.957], [1.698, 5.361, 7.587], [2.093, 1.518, 16.075], [2.68, 9.256, 7.968], [3.63, 3.784, 10.599], [3.039, 9.418, 10.947], [8.804, 1.209, 10.177], [7.784, 0.582, 7.447], [1.443, 4.853, 6.057], [3.001, 4.612, 5.546], [4.648, 4.028, 13.019], [8.394, 4.509, 5.042], [8.338, 4.94, 8.292], [3.43, 1.327, 7.241], [1.965, 6.646, 8.526], [0.536, 7.417, 8.583], [6.705, 6.148, 10.483], [4.382, 4.26, 7.844], [9.074, 3.95, 9.395], [0.031, 8.687, 7.713], [7.431, 8.528, 7.289], [2.462, 9.799, 9.482], [1.218, 2.812, 15.664], [4.681, 9.608, 11.004], [0.649, 3.451, 5.964], [0.347, 5.81, 5.253], [5.336, 5.522, 9.944], [4.195, 2.248, 6.153], [9.213, 5.822, 5.568], [9.158, 5.789, 7.195], [3.298, 4.199, 12.169], [9.852, 1.128, 5.72], [4.396, 5.906, 19.493], [0.616, 2.71, 12.389], [8.248, 0.815, 5.893], [3.086, 7.684, 7.908], [8.273, 8.459, 5.874], [10.147, 2.132, 7.996], [1.836, 7.022, 12.246], [4.016, 4.789, 9.382], [3.798, 1.894, 8.713], [6.244, 9.237, 10.838], [2.456, 10.296, 12.158], [2.788, 5.717, 12.466], [9.211, 1.087, 21.692], [5.288, 9.924, 22.393], [7.738, 4.786, 18.521], [4.014, 2.781, 23.59], [5.487, 6.244, 22.08], [5.192, 3.63, 17.516], [9.514, 7.832, 21.16], [1.531, 4.515, 16.678], [10.138, 4.015, 17.46], [7.507, 10.14, 15.46], [6.128, 7.576, 18.43], [2.907, 7.807, 23.337], [3.699, 8.723, 17.937], [1.119, 4.457, 21.897], [5.381, 2.711, 22.05], [7.841, 1.044, 23.228], [0.45, 6.453, 21.88], [0.447, 10.041, 19.776], [5.344, 0.702, 17.952], [4.098, 2.193, 18.228], [2.667, 4.46, 23.2], [3.468, 9.762, 23.785], [8.998, 3.904, 21.417], [7.112, 6.994, 20.95], [0.049, 2.655, 22.157], [7.975, 8.141, 19.414], [6.087, 8.193, 22.882], [6.936, 6.032, 23.578], [3.874, 4.364, 21.555], [6.402, 4.43, 21.673], [3.652, 2.058, 16.154], [8.801, 9.565, 23.19], [1.213, 8.402, 22.427], [2.394, 4.977, 20.051], [7.181, 3.473, 14.47], [0.738, 9.891, 13.53], [9.411, 3.962, 19.375], [8.062, 7.666, 22.752], [4.642, 8.705, 14.959], [9.21, 2.714, 23.71], [8.017, 1.872, 16.339], [1.536, 2.79, 23.762], [1.638, 6.216, 23.641], [1.191, 0.798, 22.222], [1.943, 1.285, 17.746], [6.81, 0.769, 19.536], [5.351, 2.352, 19.905], [1.138, 6.468, 16.578], [10.299, 9.894, 21.629], [3.941, 7.834, 21.679], [8.147, 9.823, 20.367], [0.107, 1.063, 18.702], [6.225, 0.101, 23.968], [5.935, 5.415, 18.122], [5.481, 9.536, 20.256], [0.455, 2.621, 20.032], [3.187, 5.009, 15.55], [4.288, 7.995, 19.561], [7.331, 1.457, 14.396], [0.223, 5.387, 19.865], [7.973, 4.358, 23.075], [1.927, 0.214, 15.147], [6.504, 0.983, 21.664], [2.126, 6.803, 20.481], [8.368, 1.553, 12.723], [6.735, 2.797, 23.558], [9.366, 6.09, 23.088], [3.891, 0.985, 21.714], [4.092, 6.072, 23.599], [10.02, 7.455, 16.142], [2.767, 1.18, 23.361], [9.07, 7.634, 17.857], [6.294, 5.505, 16.217], [3.618, 6.97, 15.165], [5.52, 9.277, 16.852], [9.263, 5.68, 12.872], [6.483, 7.667, 10.977], [2.584, 3.997, 18.316], [0.342, 6.611, 11.857], [10.12, 8.923, 14.872], [5.421, 1.476, 14.204], [2.61, 7.879, 11.08], [4.959, 3.683, 15.15], [8.252, 4.277, 16.202], [9.864, 0.164, 17.059], [6.586, 3.238, 11.848], [7.201, 10.085, 11.808], [8.551, 1.873, 19.062], [3.95, 10.487, 13.812], [5.473, 1.946, 9.919]]}, "structure_after_r2SCAN": {"cell_angstrom": [10.5, 10.5, 29.0], "elements": "O O O Si O O O Si Si Si O O O O Si O O O O O O O O O O Si Si O O O Si Si O Si O O Si O O O Si Si Si O Si O O Si O O O O O O O O Si O Si O O Si Si O Si O Si Si O Si O O O Hf O O Hf O O Hf O O O Hf O O Hf Hf Hf O O Hf Hf O O O Hf Hf O O O O O O O Hf O Hf Hf Hf O O O O O O O Hf O O Hf O O Hf O Hf O O O Hf Hf O Hf O O O O O O O O Hf Hf O O Hg Dy Dy O O O O O O Dy Dy O Hg O O Hg Hg", "tags": "100111011010110110000010100110101110001000001010011100100010110000110111221221111112122221112211212222122111121212221111221121111111212112222121111111111111111111", "positions_angstrom": [[9.792, 9.948, 12.001], [8.244, 7.063, 5.032], [1.873, 1.411, 6.851], [8.315, 0.398, 16.697], [9.184, 6.048, 15.045], [2.768, 5.831, 9.636], [1.326, 9.439, 7.12], [8.643, 0.468, 11.581], [9.744, 2.464, 9.547], [7.905, 9.722, 8.327], [6.74, 9.77, 9.403], [9.821, 8.393, 6.31], [1.816, 8.042, 13.531], [10.175, 3.952, 12.859], [4.308, 3.884, 6.24], [0.33, 1.423, 13.225], [7.37, 5.38, 11.688], [9.495, 9.501, 8.657], [7.973, 9.884, 5.117], [5.726, 4.216, 5.517], [7.394, 2.097, 5.384], [3.8, 10.243, 7.346], [2.195, 3.084, 12.548], [7.485, 3.846, 7.434], [7.655, 6.112, 9.158], [7.238, 3.66, 5.821], [0.405, 1.994, 6.601], [0.373, 2.544, 10.708], [7.537, 10.073, 17.9], [1.698, 5.361, 7.587], [2.121, 1.606, 16.002], [2.68, 9.256, 7.968], [3.685, 3.795, 10.572], [3.053, 9.435, 10.954], [8.734, 1.253, 10.112], [7.784, 0.582, 7.447], [1.443, 4.853, 6.057], [3.001, 4.612, 5.546], [4.655, 4.085, 12.964], [8.394, 4.509, 5.042], [8.338, 4.94, 8.292], [3.43, 1.327, 7.241], [1.965, 6.646, 8.526], [0.536, 7.417, 8.583], [6.7, 6.181, 10.458], [4.382, 4.26, 7.844], [9.071, 3.964, 9.4], [0.031, 8.687, 7.713], [7.431, 8.528, 7.289], [2.471, 9.792, 9.489], [1.249, 2.895, 15.585], [4.697, 9.649, 11.01], [0.649, 3.451, 5.964], [0.347, 5.81, 5.253], [5.314, 5.604, 9.92], [4.195, 2.248, 6.153], [9.213, 5.822, 5.568], [9.158, 5.789, 7.195], [3.269, 4.201, 12.129], [9.852, 1.128, 5.72], [4.386, 6.004, 19.415], [0.606, 2.752, 12.355], [8.248, 0.815, 5.893], [3.086, 7.684, 7.908], [8.273, 8.459, 5.874], [10.147, 2.132, 7.996], [1.832, 7.056, 12.241], [4.018, 4.831, 9.357], [3.798, 1.894, 8.713], [6.256, 9.268, 10.852], [2.448, 10.334, 12.145], [2.699, 5.682, 12.444], [9.2, 1.195, 21.621], [5.276, 10.032, 22.322], [7.738, 4.862, 18.434], [4.003, 2.889, 23.519], [5.476, 6.352, 22.009], [5.169, 3.729, 17.474], [9.496, 7.935, 21.073], [1.544, 4.588, 16.62], [10.147, 4.1, 17.387], [7.557, 10.23, 15.39], [6.136, 7.666, 18.336], [2.896, 7.915, 23.266], [3.721, 8.838, 17.865], [1.108, 4.565, 21.826], [5.37, 2.819, 21.979], [7.83, 1.152, 23.157], [0.438, 6.561, 21.809], [0.437, 10.16, 19.704], [5.386, 0.807, 17.854], [4.11, 2.254, 18.176], [2.656, 4.568, 23.128], [3.457, 9.87, 23.714], [9.006, 4.04, 21.33], [7.077, 7.112, 20.864], [0.037, 2.763, 22.086], [7.988, 8.246, 19.367], [6.075, 8.3, 22.811], [6.924, 6.14, 23.506], [3.862, 4.472, 21.483], [6.39, 4.538, 21.602], [3.684, 2.119, 16.067], [8.79, 9.673, 23.119], [1.201, 8.51, 22.356], [2.438, 5.067, 19.986], [7.2, 3.544, 14.373], [0.745, 9.928, 13.517], [9.421, 4.062, 19.3], [8.051, 7.774, 22.68], [4.714, 8.764, 14.901], [9.198, 2.822, 23.638], [7.96, 1.976, 16.284], [1.525, 2.898, 23.691], [1.626, 6.324, 23.57], [1.18, 0.906, 22.15], [1.98, 1.37, 17.67], [6.823, 0.877, 19.479], [5.334, 2.436, 19.832], [1.151, 6.532, 16.518], [10.287, 10.002, 21.557], [3.929, 7.942, 21.607], [8.147, 9.931, 20.311], [0.14, 1.18, 18.634], [6.213, 0.209, 23.897], [5.942, 5.512, 18.05], [5.5, 9.64, 20.165], [0.469, 2.743, 19.946], [3.208, 5.076, 15.471], [4.316, 8.11, 19.481], [7.341, 1.504, 14.348], [0.276, 5.518, 19.791], [7.962, 4.466, 23.004], [1.935, 0.304, 15.061], [6.493, 1.091, 21.592], [2.134, 6.926, 20.412], [8.338, 1.733, 12.595], [6.723, 2.905, 23.487], [9.354, 6.198, 23.016], [3.879, 1.093, 21.643], [4.081, 6.18, 23.528], [10.035, 7.512, 16.101], [2.755, 1.288, 23.29], [9.059, 7.694, 17.794], [6.297, 5.543, 16.138], [3.686, 7.032, 15.113], [5.564, 9.351, 16.811], [9.264, 5.775, 12.832], [6.525, 7.698, 11.0], [2.579, 4.072, 18.26], [0.326, 6.732, 11.811], [10.113, 8.986, 14.822], [5.447, 1.562, 14.116], [2.696, 7.884, 11.12], [4.975, 3.77, 15.166], [8.26, 4.359, 16.151], [9.882, 0.329, 16.973], [6.565, 3.28, 12.042], [7.187, 10.165, 11.82], [8.574, 1.999, 18.991], [3.983, 10.519, 13.799], [5.421, 1.934, 9.964]]}, "notes_on_the_results": {"known_limit": "Where our DFT code holds a lanthanide's 4f shell in the core, it uses pslibrary's PAW files with an added f projector. That projector was set by agreement with VASP, so a repeat in VASP isn't wholly independent. "}, "run_times": ["melt and quench of 2 cells with the learned potential PET-MAD, 64 runs (162 atoms): 2,277 to 5,205 s each on 4 vCPUs (AMD EPYC, Intel Xeon).", "r²SCAN relaxation in our DFT code, 122 runs (162 atoms): 187 to 1,549 s each on 16 vCPUs (AMD EPYC, Intel Xeon).", "HSE06 single point in our DFT code, 3 runs (162 atoms): 560 to 1,473 s each on 16 vCPUs (AMD EPYC, Intel Xeon)."]}